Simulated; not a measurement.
{"formula": "LaBiO3", "space_group": "R-3", "property": "lattice thermal conductivity", "of": {"temperature_K": 600}, "method": {"name": "the phonons' Boltzmann equation with three-phonon, four-phonon and isotope scattering, and wave-like tunnelling between branches, on forces from r²SCAN", "program": "The DFT code, phono3py 4.13 and FourPhonon 1.3, with our own scripts for the force constants", "known_error": "In our tests near 300 K, some in PBEsol, crystals that were too anharmonic for this method or had imaginary modes came out at 0.3 to 4 times the measured value."}, "notes": ["The crystal is taken as perfectly ordered, and any mixing of its elements on one kind of site, as in a solid solution, would usually lower the conductivity, and greatly if their masses differ widely.", "Wavevectors q are in the reciprocal axes of the conventional cell.", "The vibrations are calculated without spin–orbit coupling, which can shift them with such heavy atoms.", "The remaining notes are on the crystal's structure and ground state.", "With spin–orbit coupling a gap in r²SCAN is usually too narrow, so it needn't be nearer the real one than the gap without."], "caution": "Some of these results are doubtful; see the notes after them.", "structure": {"cell": {"a": 6.328, "c": 14.963}, "sites": [["La", "6c", 0, 0, 0.1304], ["Bi", "6c", 0, 0, 0.3525], ["O", "18f", 0.0354, 0.2782, 0.7429]], "relaxed_in": "r²SCAN", "starting_structure": "a calculated one from the Alexandria database"}, "values": {"conductivity_W_per_m_K": null}, "ground_state": {"method": "r²SCAN", "program": "dft", "energy_above_hull_meV_per_atom": 84, "magnetic_order": "none"}, "notes_on_the_results": {"notes": ["The conductivity isn't settled, since at 600 K the calculated widths of its phonons are on average 13.2% of their frequencies, and we trust this perturbation theory only up to 8%. The fitted force constants give no imaginary phonon.", "The solution itself came to 1.41 W/(m K), as a mean over directions. That and the figures below may be far off, and count as no values. In our tests, crystals that were too anharmonic mostly came out at 0.4 to 0.9 times their measured conductivities, but CuI at 4 times. The force constants were fitted to the forces in 142 randomly displaced supercells, with Born charges found by perturbation theory with r²SCAN.", "By direction, the solution came to 1.50 W/(m K) in the plane of a and b, and 1.25 along c.", "The heat capacity is 2.30 MJ/(m³ K). In displacements as large as classical thermal motion's, the cubic forces are 23% of the harmonic ones. The strongest bonds set that figure, which says little of a loosely held atom. Over all the modes, most of which carry little heat, the phonons' widths are on average 13.2% of their frequencies. Four-phonon collisions make 18% of the scattering of those that carry the heat.", "Half of the heat is carried by phonons below 42 cm⁻¹, and nine tenths below 305, in a spectrum that reaches 603. Half is carried by free paths of over 3.8 nm, in modes that hold 1.9% of the heat capacity. Half is carried by phonons that are faster than 2.0 km/s, and half by those that live longer than 1.9 ps. These medians follow whichever modes still carry the heat, so more scattering can raise them.", "By frequency, in steps of 50 cm⁻¹ from zero, the shares of the heat are 58, 16, 5, 3, 3, 4, 3, 1, 1 and 2%, with 3% above 500. By branch, counted from the lowest at each wavevector, the first 6 carry 21, 27, 17, 3, 2 and 2%, and the other 24 together 28%.", "These are the 8 modes with the largest shares of the heat on this mesh of 1,215 wavevectors, each with its number of equivalent wavevectors, its frequency, speed and lifetime, and their joint share: branch 2 at q = (1/9, 0, 0), ×6, 15 cm⁻¹, 2.3 km/s, 26 ps, 4.4%; branch 3 at q = (1/9, 0, 0), ×6, 27 cm⁻¹, 4.0 km/s, 5.0 ps, 2.5%; branch 2 at q = (0, 1/9, 1/5), ×6, 16 cm⁻¹, 2.0 km/s, 23 ps, 2.5%; branch 1 at q = (1/9, 0, 0), ×6, 10 cm⁻¹, 1.9 km/s, 20 ps, 2.4%; branch 2 at q = (1/9, 0, 1/5), ×6, 18 cm⁻¹, 2.2 km/s, 15 ps, 1.8%; branch 1 at q = (1/9, 0, 1/5), ×6, 16 cm⁻¹, 2.2 km/s, 12 ps, 1.6%; branch 3 at q = (1/9, 0, 1/5), ×6, 28 cm⁻¹, 3.6 km/s, 4.8 ps, 1.5%; branch 3 at q = (0, 1/9, 1/5), ×6, 31 cm⁻¹, 3.8 km/s, 4.1 ps, 1.5%. The modes nearest Γ also stand for the longer waves that the mesh misses, so their shares, and those of the lowest frequencies, depend on the mesh. The four-phonon rates are sampled at random, so the lifetime and share of a mode that is scattered mostly that way can be far off.", "It would be 12% higher without four-phonon scattering, the same with one isotope of each element, and the same by relaxation times, which treat every collision as resisting the flow. Tunnelling between modes gives 46% of it, or 0.65 W/(m K), which is left out of the shares of the heat above. Our own correction for the longest sound waves, which phono3py's mesh samples poorly, gives 5% of the conductivity. In grains of 100 nm, whose walls scatter every phonon, it is 1.33 W/(m K), or 94% as much. Of the heat in those grains, tunnelling aside, half is carried below 47 cm⁻¹ and nine tenths below 319, and the lowest three branches carry 61%. With the bulk crystal's tunnelling, the conductivity within such a grain is 1.41 W/(m K) along a, 1.41 along b and 1.17 along c. Tunnelling isn't calculated again for the mean values without four-phonon scattering, with one isotope of each element and in grains, but is held at 0.65 W/(m K).", "By the fitted force constants, the lowest optical mode at Γ is 93 cm⁻¹, moving the atoms mostly perpendicular to c, with 79% of its kinetic energy on Bi and 16% on La; and the lowest mode of the waves that double the cell, at q = (0, 0, 3/2), is 21 cm⁻¹, moving the atoms mostly along c, with 45% of its kinetic energy on Bi, 37% on La and 19% on O. Under 40 cm⁻¹ the fit can be off by tens of cm⁻¹, and can hide a weak instability.", "At 600 K its phonons are strongly damped. Heat then also shifts their frequencies, which is left out, and can change the value by a third or more.", "A separate calculation of its harmonic spectrum, by frozen waves, found no imaginary mode at its own wavevectors.", "The remaining notes are on the crystal's structure and ground state.", "Another structure of this formula, one built by analogy with a form of LaAsO₃, in space group P2_1/m, lies 5 meV per atom below the crystal.", "Without spin–orbit coupling, a wide gap in r²SCAN of an oxide of Bi is typically within about 10% of the measured edge of absorption."]}, "run_times": {"this_property": ["Drawing of randomly displaced supercells: 2 s on 4 vCPUs (Intel Xeon).", "r²SCAN single point, 130 runs: from 11 s (30 atoms, 4 k-points) to 39 s (40 atoms, 2×2×2 k-mesh) on 4 vCPUs (AMD EPYC), summing to 49 min.", "r²SCAN single point, 16 runs (50 atoms): from 12 s to 17 s (both of those: 2×2×2 k-mesh) on 16 vCPUs, summing to 3.8 min.", "r²SCAN DFPT permittivity and Born charges with their ground state (10 atoms, 4×4×4 k-mesh, further k-points of its own for the field's response): 15 s on 16 vCPUs (AMD EPYC).", "phono3py and FourPhonon, phonon Boltzmann transport with three-phonon scattering and randomly sampled four-phonon processes, after a fit of force constants to given forces (10 atoms, 1,215 three-phonon q-points): 4.1 min on 16 vCPUs (AMD EPYC).", "Together these used 5.4 vCPU-hours."]}}